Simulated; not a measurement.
{"formula": "V2CAs", "space_group": "P6_3/mmc", "property": "sound speeds, the Debye temperature, and rough estimates of the thermal conductivity", "method": {"name": "Christoffel's equation for sound, starting from the crystal as relaxed in rev-vdW-DF2", "program": "VASP 6.6.1", "run_in": "rev-vdW-DF2", "by_quantity": ["Debye temperature, longitudinal speed of sound, transverse speed of sound: rev-vdW-DF2, from the elastic constants"], "in_general": "The elastic constants, from strained cells in the ground state's own method, give the speeds and the Debye temperature. Cahill's model gives the conductivity of a glass, and Slack's formula a rough one for the crystal, with no scattering calculated and the anharmonicity guessed from Poisson's ratio. In our test on 51 measured crystals, with r²SCAN's elastic constants, Slack's was typically off by a factor of 2.6, either way. The ground state's own program gives the stresses. Our own scripts fit the elastic constants to them, and apply the published formulas."}, "values": {"longitudinal_sound_speed_of_a_polycrystal_in_km/s": 7.43, "shear_sound_speed_of_a_polycrystal_in_km/s": 4.24, "Debye_mean_of_the_sound_speeds_in_km/s": 4.68, "highest_sound_speed_in_any_direction_in_km/s": 7.9, "lowest_sound_speed_in_any_direction_in_km/s": 3.52, "acoustic_impedance_of_a_polycrystal_in_MRayl": 49.5, "Debye_temperature_from_the_elastic_constants_in_K": 612, "least_lattice_thermal_conductivity_at_300_K_by_Cahill's_model_in_W/(m_K)": 1.34, "lattice_thermal_conductivity_at_300_K_by_Slack's_formula_in_W/(m_K)": null}, "structure": {"cell": {"a": 3.098, "c": 11.329}, "sites": [["V", "4f", "1/3", "2/3", 0.5914], ["C", "2a", 0, 0, 0], ["As", "2c", "1/3", "2/3", 0.25]], "relaxed_in": "rev-vdW-DF2", "starting_structure": "a calculated one from the Materials Project"}, "notes_on_the_results": {"notes": ["Sound, from the elastic constants by VASP's rev-vdW-DF2: in a polycrystal 7.43 km/s lengthwise and 4.24 in shear, from a bulk modulus of 208 GPa, a shear modulus of 120 GPa and a density of 6.66 g/cm³. Its acoustic impedance is 49.5 MRayl.", "The three waves' speeds in km/s are 7.07, 5.05 and 4.03 along a; 6.97, 5.05 and 5.05 along c. Over all directions they range from 3.52 to 7.90.", "Debye temperature: 612 K, from a mean speed of 4.68 km/s, which is over the single crystal's directions and weights the slowest waves most.", "Cahill's model gives 1.34 W/(m K) at 300 K for the conductivity that its lattice would have as a glass, which is roughly the least that it could have.", "In rev-vdW-DF2 it is a metal, whose electrons carry and scatter heat, so Slack's estimate is left out."]}, "run_times": {"this_calculation": ["The learned potential PET-OMat, finite-difference Hessian to precondition DFT's relaxation, 4 runs (8 atoms): 8 to 12 s each on 4 vCPUs (Intel Xeon), summing to 39 s.", "VASP, rev-vdW-DF2 relaxation in a fixed cell for the elastic constants, 4 runs (8 atoms, 2,904 k-points): from 3.9 min (2 steps) to 59 min (3 steps) on 16 vCPUs, summing to 1.8 h.", "Together these used 30 vCPU-hours."]}}